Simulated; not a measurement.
{"formula": "Zr2Ni2Ge", "space_group": "P4/mbm", "property": "optical response and colour of a metal", "method": {"name": "r²SCAN", "program": "dft", "known_error": "In our tests on 21 metals, its reflectance near 633 nm missed the measured one by 4 percentage points in the median, but by 19 to 28 in copper, TiN and AuAl₂, and in an earlier test by 38 in VN."}, "notes": ["The spectrum is that of independent particles, without local fields or spin–orbit coupling. The free electrons' damping isn't calculated, but taken as 0.1 eV. The transitions between bands are smeared by 0.1 eV, and their lifetimes, which would smooth peaks and dips, are left out.", "A reflectance is a flat surface's at normal incidence, and the colour is that of its mirror reflection in daylight. They and ε are means over polarisations. The film is free-standing and has that mean ε, and the sunlight is AM1.5G. The sphere is far smaller than the wavelength, and a value for a range is a mean over photon energy.", "The lowest plasmon is taken as the first energy at which ε₁ rises through zero with an ε₂ under 2, or under 5 if that zero is sharp. The strongest peak of energy loss can lie far higher. Over 8 eV ε₁ often grazes zero, so the plasmon can be many eV wide, and another zero could have counted. Its energy hasn't been tested against measurement."], "structure": {"cell": {"a": 6.845, "c": 3.403}, "sites": [["Zr", "4g", 0.1751, 0.6751, 0], ["Ni", "4h", 0.3741, 0.8741, 0.5], ["Ge", "2b", 0, 0, 0.5]], "relaxed_in": "r²SCAN", "starting_structure": "a calculated one from the Alexandria database"}, "values": {"unscreened_plasma_energy_of_free_electrons_eV": 3.9, "least_unscreened_plasma_energy_over_polarisations_eV": 2.67, "polarisation_of_plasmon_and_onset": "along c", "lowest_plasmon_eV": 17.06, "interband_onset_eV": null, "reflectance_percent": {"450 nm": 54, "550 nm": 55, "633 nm": 54, "650 nm": 55}, "permittivity_at_633_nm": {"ε1": 3.0, "ε2": 23}, "interband_ε2": {"0.5 eV": 40, "0.75 eV": 35, "1 eV": 43, "1.25 eV": 40, "1.5 eV": 28, "2 eV": 22, "3 eV": 21, "5 eV": 10}, "colour_CIELAB": {"L*": 79, "a*": -1, "b*": 0, "C*": 1}, "sunlight_absorbed_by_an_opaque_piece_percent": 41, "daylight_through_a_10_nm_film_percent": 18, "width_of_hyperbolic_range_eV": 0.0, "absorption_of_a_small_sphere_in_water_um2_per_um3": {"400 to 700 nm": 11, "700 to 1350 nm": 3.8}, "mean_interband_ε2_from_800_to_2500_nm": 38}, "ground_state": {"method": "r²SCAN", "program": "dft", "energy_above_hull_meV_per_atom": 127, "magnetic_order": "none"}, "notes_on_the_results": {"notes": ["The free electrons' plasma energy is 3.90 eV (2.7 across c and 5.6 along c). The plasmon is given for light polarised along c, where the crystal conducts best. That polarisation's ε₁ first rises through zero at 2.03 eV, but with an ε₂ of 18 that is too damped to count as a plasmon. The lowest zero that is sharp, or has little loss, is the plasmon at 17.06 eV.", "Up to 8 eV, the mean ε₂ of the transitions between bands has a local peak of 44 at 1.1 eV. For light polarised along c, the ε₂ of the transitions between bands is already over 1 at 0.3 eV, the lowest energy that is looked at, so no onset is given. A clear window, in which it stays under 1 just above the plasmon, is looked for only where the plasmon lies under 5 eV.", "At 633 nm, by axis, ε is 5.2 + 25i across c and −1.3 + 18i along c.", "The absorption of a small sphere of it in water has no strong, clear peak between 0.5 and 5 eV, but rises to 53 μm² per μm³ by 5 eV. The sphere's plasmon needs ε₁ near −3.5 and a small ε₂.", "From 0.33 eV to 2.02 eV, ε₁ is negative for one polarisation and positive for another, and that is the widest of several such stretches. But to count as hyperbolic it has to be larger in size than ε₂ in both, and no such range is 0.05 eV wide. Within that stretch it comes nearest at 0.68 eV, where ε is 23 + 36i across c and −35 + 53i along c.", "The remaining notes are on the crystal's structure and ground state.", "Another structure of this formula, one built by analogy in space group P4_2/mnm, lies 7 meV per atom below the crystal."]}, "run_times": {"this_property": ["r²SCAN single point with independent-particle optics (10 atoms, 400 k-points, 200-point k-mesh for the optics, 167 bands, k·p interpolation between the k-points): 3.1 min on 4 vCPUs (Intel Xeon)."]}}